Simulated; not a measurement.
{"series": "Exchange of hydroxide, oxide or water for C₂H₅NO₂, to give Sb(III) with 1 × glycinate, at a net charge of q", "what_changes": "the net charge q, by protons", "about": "These values are gathered from the members' own records, and the series may have further members that aren't given here. A pair of members is compared in the methods that have both. The methods disagree on it if two put it in opposite orders, each by more than any stated margin, and it's otherwise too close to tell if one is within that margin. Signs are counted likewise. A percentage is null where the mean size is within the margin. Agreement between methods doesn't show that they're right.", "quantities": [{"quantity": "log₁₀ K of exchange, with 12 outer waters", "methods_and_checks": ["Single points in def2-TZVPD and SMD water, with any CCSD(T) in a local approximation (DLPNO) and near its basis limit, on B3LYP-D4's structures and vibrations of the lowest forms that a learned potential proposed, at 25 °C. Any CCSD(T) has ωB97M-V's outer waters. All methods share their arrangements, which scatter by about 6 kJ/mol a solute, so small differences between members may be chance. We found too few measured constants of this sort to check it. As a rough guide, this is the check of our binding constants. Against 553 binding constants that were measured, or follow from measured constants, ωB97M-V's values with 12 outer waters were 2.5 powers of ten off on average (50% of their mean size), with a mean error of +1.8."], "members": [{"member": "q = 0", "note": "[Sb(OH)₃] + C₂H₅NO₂ ⇌ [Sb(C₂H₄NO₂)(OH)₂(H₂O)]. Its record lists a doubt.", "ωB97M-V": -3.0, "PBE0-D3(BJ)": -5.0, "r²SCAN-D4": -5.4, "CCSD(T)": -4.8}, {"member": "q = −1", "note": "[Sb(OH)₄]⁻ + C₂H₅NO₂ ⇌ [Sb(C₂H₄NO₂)(OH)₃]⁻ + H₂O.", "ωB97M-V": 1.3, "PBE0-D3(BJ)": 0.9, "r²SCAN-D4": -0.4, "CCSD(T)": 1.9}], "agreement": {"margin": 0.5, "all methods": {"on_each_member's_sign": {"agree": 1, "disagree": 0, "too_close_to_tell": 1}, "on_each_pair's_order": {"agree": 1, "disagree": 0}}, "PBE0-D3(BJ) against ωB97M-V": {"on_each_member's_sign": {"agree": 2, "disagree": 0}, "on_each_pair's_order": {"agree": 1, "disagree": 0}, "mean_difference": -1.2, "mean_absolute_difference_as_percent_of_the_mean_size": 55.8, "mean_absolute_difference_in_changes_between_members_as_percent_of_their_mean_size": 37.2}, "r²SCAN-D4 against ωB97M-V": {"on_each_member's_sign": {"agree": 1, "disagree": 0, "too_close_to_tell": 1}, "on_each_pair's_order": {"agree": 1, "disagree": 0}, "mean_difference": -2.05, "mean_absolute_difference_as_percent_of_the_mean_size": 95.3, "mean_absolute_difference_in_changes_between_members_as_percent_of_their_mean_size": 16.3}, "CCSD(T) against ωB97M-V": {"on_each_member's_sign": {"agree": 2, "disagree": 0}, "on_each_pair's_order": {"agree": 1, "disagree": 0}, "mean_difference": -0.6, "mean_absolute_difference_as_percent_of_the_mean_size": 55.8, "mean_absolute_difference_in_changes_between_members_as_percent_of_their_mean_size": 55.8}}}, {"quantity": "log₁₀ K of exchange, with no outer waters", "methods_and_checks": ["Single points in def2-TZVPD and SMD water, with any CCSD(T) in a local approximation (DLPNO) and near its basis limit, on B3LYP-D4's structures and vibrations of the lowest forms that a learned potential proposed, at 25 °C. Each species' form was chosen by ωB97M-V, allowing for outer waters, and so needn't be its lowest without them, or in another method. We found too few measured constants of this sort to check it. As a rough guide, this is the check of our binding constants. Against 553 binding constants that were measured, or follow from measured constants, ωB97M-V's values with no outer waters were 9.3 powers of ten off on average (185% of their mean size), with a mean error of +9.3."], "members": [{"member": "q = 0", "note": "[Sb(OH)₃] + C₂H₅NO₂ ⇌ [Sb(C₂H₄NO₂)(OH)₂(H₂O)]. Its record lists a doubt.", "ωB97M-V": -2.9, "PBE0-D3(BJ)": -2.9, "r²SCAN-D4": -3.3, "LC-ωPBE-D3(BJ)": -3.3, "CCSD(T)": -4.7}, {"member": "q = −1", "note": "[Sb(OH)₄]⁻ + C₂H₅NO₂ ⇌ [Sb(C₂H₄NO₂)(OH)₃]⁻ + H₂O.", "ωB97M-V": 4.1, "PBE0-D3(BJ)": 4.8, "r²SCAN-D4": 3.7, "LC-ωPBE-D3(BJ)": 4.4, "CCSD(T)": 4.6}], "agreement": {"margin": 0.5, "all methods": {"on_each_member's_sign": {"agree": 2, "disagree": 0}, "on_each_pair's_order": {"agree": 1, "disagree": 0}}, "PBE0-D3(BJ) against ωB97M-V": {"on_each_member's_sign": {"agree": 2, "disagree": 0}, "on_each_pair's_order": {"agree": 1, "disagree": 0}, "mean_difference": 0.35, "mean_absolute_difference_as_percent_of_the_mean_size": 10.0, "mean_absolute_difference_in_changes_between_members_as_percent_of_their_mean_size": 10.0}, "r²SCAN-D4 against ωB97M-V": {"on_each_member's_sign": {"agree": 2, "disagree": 0}, "on_each_pair's_order": {"agree": 1, "disagree": 0}, "mean_difference": -0.4, "mean_absolute_difference_as_percent_of_the_mean_size": 11.4, "mean_absolute_difference_in_changes_between_members_as_percent_of_their_mean_size": 0.0}, "LC-ωPBE-D3(BJ) against ωB97M-V": {"on_each_member's_sign": {"agree": 2, "disagree": 0}, "on_each_pair's_order": {"agree": 1, "disagree": 0}, "mean_difference": -0.05, "mean_absolute_difference_as_percent_of_the_mean_size": 10.0, "mean_absolute_difference_in_changes_between_members_as_percent_of_their_mean_size": 10.0}, "CCSD(T) against ωB97M-V": {"on_each_member's_sign": {"agree": 2, "disagree": 0}, "on_each_pair's_order": {"agree": 1, "disagree": 0}, "mean_difference": -0.65, "mean_absolute_difference_as_percent_of_the_mean_size": 32.9, "mean_absolute_difference_in_changes_between_members_as_percent_of_their_mean_size": 32.9}}}, {"quantity": "the product's shortest bond from the centre to that ligand, in Å", "methods_and_checks": ["B3LYP-D4 in C-PCM water, with no outer waters. Each species' form was chosen by ωB97M-V, allowing for outer waters, and so needn't be its lowest without them, or in another method."], "members": [{"member": "q = 0", "note": "In [Sb(C₂H₄NO₂)(OH)₂(H₂O)].", "B3LYP-D4": 2.157}, {"member": "q = −1", "note": "In [Sb(C₂H₄NO₂)(OH)₃]⁻.", "B3LYP-D4": 2.541}]}]}